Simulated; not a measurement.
{"formula": "C5H5AgClN3O3", "space_group": "P2_12_12", "property": "point defect", "of": {"defect": "H vacancy", "site": ["H", "4c", 0.2599, 0.5314, 0.698]}, "method": {"name": "r²SCAN+rVV10 supercell at one k-point, searched from several starting structures in PBEsol, corrected for its size, and set against HSE06's band edges", "program": "VASP 6.6.1, with our DFT code for the band edges and the permittivity, and pydefect 0.10.1 for the correction"}, "notes": ["Charges from +3 to −3 were calculated, in a supercell of 144 atoms whose images lie 11.2 Å apart. There, at one mean-value k-point, away from Γ, VASP relaxed 15 defect structures with PBEsol, and then, with r²SCAN+rVV10, the best at each charge that the defect held. A relaxation stops, often at its first step in the second functional, once it is predicted to gain under 4 meV more in the first or 8 meV in the second, and that gain is counted. One that runs out of steps may have up to 50 meV left. The size correction (after Kumagai and Oba) uses a static permittivity taken as 4.1 to 4.6 by axis. In our DFT code's perturbation theory with r²SCAN a polar vibration is too near zero in frequency to fix the permittivity, and that vibration is taken as real and very soft. Of three sites it is on the one that is lowest at a charge of −1, by 1.35 and 1.56 eV in PBEsol. Its other charges were started only there, and on another site its levels may differ. Of the five sites that H has, only three were calculated.", "The remaining notes are on the crystal's structure and ground state.", "r²SCAN+rVV10 puts Cu's and Ag's filled d levels too high, so such a compound's gap is typically 0.6 to 1.1 eV too narrow, and can close."], "caution": "Some of these results are doubtful; see the notes after them.", "structure": {"cell": {"a": 7.677, "b": 13.062, "c": 8.171}, "sites": [["Ag", "4c", 0.1007, 0.2337, 0.2965], ["C", "4c", 0.085, 0.6528, 0.009], ["C", "4c", 0.1618, 0.5817, 0.2548], ["C", "4c", 0.1869, 0.5847, 0.9178], ["C", "4c", 0.2238, 0.0101, 0.9927], ["C", "4c", 0.2357, 0.0094, 0.8235], ["O", "4c", 0.1268, 0.3969, 0.5315], ["O", "4c", 0.1245, 0.9058, 0.3423], ["O", "4c", 0.1791, 0.7773, 0.5021], ["N", "4c", 0.0718, 0.6521, 0.1702], ["N", "4c", 0.2061, 0.5954, 0.7494], ["N", "4c", 0.2272, 0.86, 0.4376], ["H", "4c", 0.0949, 0.6162, 0.6902], ["H", "4c", 0.1461, 0.5834, 0.3861], ["H", "4c", 0.1465, 0.9537, 0.0575], ["H", "4c", 0.1678, 0.9517, 0.7526], ["H", "4c", 0.2599, 0.5314, 0.698], ["Cl", "4c", 0.0298, 0.2536, 0.9042]], "relaxed_in": "r²SCAN+rVV10", "starting_structure": "a measured one from the Crystallography Open Database"}, "values": {"host_band_gap_eV": 3.72, "stable_charges": [0, -1], "transition_levels": [{"charges": "0/-1", "above_valence_band_eV": 1.81, "below_conduction_band_eV": 1.91}], "formation_energy_with_fermi_level_at_valence_band_top_eV": {"0": 1.57, "-1": 3.38}, "formation_energy_with_fermi_level_in_mid_gap_eV": 1.52, "growth_for_these_energies": {"chemical_potentials_from_elements_at_0_K_eV": {"H": -0.71}, "in_equilibrium_with": ["the phases into which the crystal would decompose, in its place", "elemental Ag", "elemental C", "solid AgCl from the Materials Project", "solid CO₂ from the Materials Project", "solid NH₄Cl from the Materials Project", "solid C₃H₃O₃N₃ from the Materials Project"]}, "unpaired_electrons": {"0": 1, "-1": 0}, "capture_of_a_carrier": {"charge_before": 0, "captures": "electron", "zero_phonon_line_eV": 1.91, "relaxation_energy_eV": 0.41, "mean_phonon_energy_meV": 67, "huang_rhys_factor": null, "classical_barrier_to_nonradiative_capture_eV": 1.36, "emission_peak_if_radiative_eV": 1.5, "emission_width_at_300_K_eV": 0.42}}, "ground_state": {"method": "r²SCAN+rVV10", "program": "our DFT code", "energy_above_hull_meV_per_atom": 459, "magnetic_order": "none"}, "notes_on_the_results": {"notes": ["Aligned by the mean electrostatic potential, HSE06's valence-band top lies 0.61 eV below r²SCAN+rVV10's, and its conduction-band bottom 0.43 eV above r²SCAN+rVV10's, whose gap is 2.68 eV with the supercell's settings. Unless it is said below, a deep level stays put while those edges move, so its depth changes by that edge's shift.", "At a charge of −1, one O atom nearby moves 1.1 Å, and then has 1 N at 1.24 Å, while one other O atom moves 0.7 Å away from the site. At a charge of 0, with one unpaired electron and 62% of the atoms' spin on one N, two C and one Ag, one O atom nearby moves 1.1 Å, and then has 1 N at 1.25 Å, while 2 other O atoms move 0.6 to 0.7 Å.", "By these energies the crystal can't form from Cl₂, H₂, N₂ and O₂ at 1000 K and 1 bar (−1.20 eV for Cl, −0.71 eV for H, −1.03 eV for N and −1.10 eV for O), so, of the growths that its competing phases allow, the one that needs the least of those gases is taken, whether or not it is the best. These energies put the crystal 459 meV per atom above its competing phases of other formulas, so it is taken as level with them, which narrows the chemical potentials' range or fixes them.", "At a charge of 0 the defect can capture an electron from the conduction-band bottom, which frees 1.91 eV. The atoms then move, by 6.0 amu^½ Å in mass-weighted distance, and give 0.41 eV to phonons, so the emission peaks at 1.50 eV. Of that relaxation, 0.17 eV is the correction for the cell's size, mostly for the ions' polarisation beyond it. The motion and its forces are only those within the cell. By the forces that set off that motion, the phonons' mean energy is 67 meV, and so the Huang–Rhys factor is 6.2. That makes the band 0.39 eV wide at half its height in the cold, and 0.42 eV at 300 K. The two states' parabolas cross 1.4 eV up, which is the classical barrier to capture without light. Any error in HSE06's gap passes into these energies. Stiff modes rule the phonons' mean energy, and far softer ones the atoms' motion, so that Huang–Rhys factor can't be trusted. The electron is taken from its band's edge, though by this method it first traps itself in this crystal, by perhaps 0.26 eV, which would lower the zero-phonon line by as much. In our tests in GaN, this method's emission peaks were 0.15 to 0.9 eV too low.", "These numbers aren't settled, and are only for information. With the Fermi level at the valence-band top, the formation energy came out at 2.57 eV at a charge of +1.", "With the Fermi level less than 0.34 eV below the conduction-band bottom its energy is below zero, so it would form until it had pushed the Fermi level back. No growth is in equilibrium with so unstable a crystal. Its own atoms' chemical potentials are on average 0.46 eV higher than those that are used, and one element's may be many times that, which would shift the formation energies, but not the levels.", "Only the nearest neighbours are listed, so longer bonds may be left out. HSE06 often makes so wide a gap too narrow, by a few tenths of an eV or, in the widest, by over 2 eV, so levels may lie further from one edge or both than is given, and one just inside the true gap may be missed. The edges' error also passes into the formation energies of charged states, and of those with a shallow or localised carrier.", "The remaining notes are on the crystal's structure and ground state.", "Its volume ends 5% smaller than in the measured structure from which it began. The calculation leaves out thermal and zero-point expansion."], "on_the_method": {"known_error": "This sort of defect wasn't checked systematically, but donors' levels deeper than 0.1 eV were 0.4 eV from measured ones on average, and anion vacancies' 0.6 eV; formation energies were 0.5 eV off for Schottky and Frenkel pairs, nearly all in halides, and a like calculation of neutral oxygen vacancies was 0.8 eV off."}}, "run_times": {"this_property": ["Our DFT code, r²SCAN single point, 2 runs (72 atoms): 15 s (18 k-points) and 33 s (75 k-points) on 16 vCPUs (AMD EPYC).", "Our DFT code, r²SCAN single point with band energies, 4 runs (72 atoms): from 19 s (18 k-points, bands at 7 k-points) to 28 s (18 k-points, bands at 20 k-points) on 16 vCPUs (AMD EPYC), summing to 1.7 min.", "Our DFT code, HSE06 single point with band energies (72 atoms, 8 k-points, bands at 3 k-points): 4.2 min on 32 vCPUs (AMD EPYC).", "Our DFT code, r²SCAN DFPT Γ-point phonons, permittivity and Born charges with their ground state (72 atoms, 18 k-points, further k-points of its own for the field's response): 9.2 min on 16 vCPUs (AMD EPYC).", "pydefect, finite-size charge corrections, 16 runs: 2 to 3 s each on 4 vCPUs, summing to 40 s.", "Its runs, timed or not, include those on the perfect crystal, and any on an element, but not those behind its hull of competing phases."]}}